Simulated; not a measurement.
{"formula": "Ag2BiScSe4", "space_group": "P2/m", "property": "relaxed structure and formation energy", "method": {"name": "r²SCAN", "program": "dft", "known_error": "On compounds other than oxides and halides in our tests, it missed measured formation enthalpies by 0.06 eV per atom and volumes by 1.6% on average. Its competing phases and elements may have used any of our builds. Put on one zero, their energies agreed within 0.13 meV per atom in nine of ten, but about one magnetic run in fifty ended in another state."}, "notes": ["A learned potential took the relaxation's first steps, and DFT finished it. No distortion of lower symmetry was looked for, except any that an order of spins or orbitals brings, so the crystal may be unstable against one.", "The values with spin–orbit coupling rest on a further run, with no atom moved. All the others leave it out. In our tests on four compounds of Pb, formation energies lay 0.12 eV per atom below measured enthalpies on average without the coupling, and 0.03 below with it.", "The hull is built from a list of measured and predicted phases of these elements, in the same method. Most of those were relaxed by a learned potential and then loosely by DFT, which in a few left the potential's cell as it was.", "In our tests the cohesive energies of 22 transition metals missed by 0.4 eV per atom on average, and a compound carries its elements' errors in proportion.", "Without spin–orbit coupling, which lowers free atoms of Tl, Pb, Bi and Po, the cohesive energy is too high.", "A label such as Ag1 counts that element's sites, in the structure's order.", "Our list of phases has no other structure of this formula, so none was compared.", "r²SCAN puts Cu's and Ag's filled d levels too high, so such a compound's gap is typically 0.6 to 1.1 eV too narrow, and can close.", "With spin–orbit coupling a gap in r²SCAN is usually too narrow, so it needn't be nearer the real one than the gap without."], "caution": "Some of these results are doubtful; see the notes after them.", "structure": {"cell": {"a": 6.968, "b": 4.046, "c": 7.096, "beta": 109.87}, "sites": [["Ag", "1a", 0, 0, 0], ["Ag", "1f", 0, 0.5, 0.5], ["Bi", "1e", 0.5, 0.5, 0], ["Sc", "1g", 0.5, 0, 0.5], ["Se", "2m", 0.2508, 0, 0.7313], ["Se", "2n", 0.2623, 0.5, 0.267]], "relaxed_in": "r²SCAN", "before_relaxation": {"source": "a calculated one from the Alexandria database", "space_group": "P2/m", "cell": {"a": 7.006, "b": 4.069, "c": 7.138, "beta": 110.05}, "sites": [["Ag", "1a", 0, 0, 0], ["Ag", "1f", 0, 0.5, 0.5], ["Bi", "1e", 0.5, 0.5, 0], ["Sc", "1g", 0.5, 0, 0.5], ["Se", "2m", 0.2494, 0, 0.7304], ["Se", "2n", 0.2621, 0.5, 0.2669]]}}, "values": {"formation_energy_eV_per_atom": -0.766, "energy_above_hull_meV_per_atom": 35, "cohesive_energy_eV_per_atom": 3.54, "band_gap_eV": 0.64, "gap_is_direct": false, "least_direct_gap_eV": 1.36, "density_g_per_cm3": 6.93, "volume_Å3_per_atom": 23.52, "magnetic_order": "none", "formation_energy_with_spin_orbit_eV_per_atom": -0.73, "band_gap_with_spin_orbit_eV": 0.47, "least_direct_gap_with_spin_orbit_eV": 1.02, "dimensions_of_bonding": 3, "is_polar": false, "nearest_neighbours_Å": {"Sc–Se": 2.77, "Ag–Se": 2.81, "Bi–Se": 2.91}, "neighbours": {"Ag1": "6 Se (4 at 2.94 and 2 at 2.99 Å) [AgSe₆ octahedron, angles 87 to 93°]", "Ag2": "6 Se (4 at 2.81 and 2 at 2.85 Å) [AgSe₆ octahedron, angles 87 to 93°]", "Bi": "6 Se at 2.91 Å [BiSe₆ octahedron, angles 85 to 95°]", "Sc": "6 Se (2 at 2.77 and 4 at 2.78 Å) [ScSe₆ octahedron, angles 86 to 94°]", "Se1": "1 Sc at 2.77 Å, 3 Ag (2 at 2.81 and 1 at 2.99 Å) and 2 Bi at 2.91 Å", "Se2": "2 Sc at 2.78 Å, 3 Ag (1 at 2.85 and 2 at 2.94 Å) and 1 Bi at 2.91 Å"}, "lowest_mixture_of_other_formulas": [{"formula": "AgBiSe2", "space_group": "R-3m", "share_of_atoms": 0.5, "formation_energy_eV_per_atom": -0.322, "structure_is_from": "the Materials Project"}, {"formula": "AgScSe2", "space_group": "P-3m1", "share_of_atoms": 0.5, "formation_energy_eV_per_atom": -1.281, "structure_is_from": "the Materials Project"}], "energy_above_that_mixture_meV_per_atom": 35}, "notes_on_the_results": {"notes": ["With a gap as narrow as this crystal's, r²SCAN can put the wrong valley lowest, as it does in Ge.", "Through its 6 Se, Ag1 shares edges with 6 Ag, 4 Bi and 2 Sc, and corners with 6 Sc. Through its 6 Se, Ag2 shares edges with 6 Ag, 2 Bi and 4 Sc, and corners with 6 Bi. Through its 6 Se, Bi shares edges with 6 Ag, 2 Bi and 4 Sc, and corners with 6 Ag. Through its 6 Se, Sc shares edges with 6 Ag, 4 Bi and 2 Sc, and corners with 6 Ag.", "The formation energy is relative to fcc Ag, rhombohedral Bi, hcp Sc (ferromagnetic in r²SCAN, unlike the real metal; the moments lower that metal by about 40 meV per Sc atom) and trigonal Se.", "No moments survive from a start with parallel spins.", "The band gap is indirect, from the zone-boundary point k = (0, 0.5, 0) to the zone-boundary point k = (0.5, 0.5, 0). The least direct gap lies at the zone-boundary point k = (0, 0, 0.5). Here k is in the reciprocal axes of the conventional cell."]}, "run_times": {"relaxation_and_ground_state": ["The learned potential PET-MAD, first guess at the structure, which DFT may not use (8 atoms): 13 s on 4 vCPUs (AMD EPYC).", "r²SCAN single point, 3 runs (8 atoms): from 8 s (54 k-points) to 20 s (224 k-points) on 4 vCPUs (AMD EPYC), summing to 42 s.", "r²SCAN relaxation (8 atoms, 54 k-points, 4 steps): 13 s on 4 vCPUs (AMD EPYC).", "r²SCAN single point with band energies (8 atoms, 120 k-points, bands at 211 k-points): 12 s on 16 vCPUs (AMD EPYC).", "r²SCAN single point with band energies (8 atoms, 120 k-points, bands at 54 k-points): 18 s on 4 vCPUs (AMD EPYC).", "r²SCAN+SOC single point with band energies, 2 runs (8 atoms, 54 k-points): 9 s (bands at 12 k-points) and 14 s (with a search for the band edges over many further k-points) on 16 vCPUs (AMD EPYC).", "Together these used 15 vCPU-minutes."]}}